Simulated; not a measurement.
{"formula": "CaAl2Si6O16", "space_group": "P1", "property": "effective masses", "method": {"name": "r²SCAN without spin–orbit coupling or phonons, as the bare bands' conductivity masses, averaged over each edge's carriers at 300 K", "program": "The DFT code and BoltzTraP2 26.3.1", "known_error": "We have no test on bands as narrow as its holes', whose masses depend strongly on the functional, and whose real carriers often hop as small polarons, while in our tests the electrons' masses of 12 semiconductors were 8% off HSE06's."}, "notes": ["A carrier's mass is the harmonic mean over directions.", "The distance to the next band is the least at one k-point, among the states within 0.1 eV of the edge.", "Values are capped at 50 mₑ. A heavier mass is only rough, and the interpolation's noise can make it far too light.", "Coordinates of k are in the reciprocal axes of the conventional cell.", "The remaining notes are on the crystal's structure and ground state.", "The gap in r²SCAN is typically 20 to 30% too narrow, by our tests."], "structure": {"cell": {"a": 4.846, "b": 8.372, "c": 8.674, "alpha": 89.61, "beta": 89.75, "gamma": 89.21}, "sites": [["Ca", "1a", 0.0194, 0.0132, -0.0132], ["Al", "1a", 0.0005, 0.8516, 0.6662], ["Al", "1a", 0.7959, 0.717, 0.1661], ["Si", "1a", 0.0412, 0.2319, 0.6693], ["Si", "1a", 0.2878, 0.2118, 0.3312], ["Si", "1a", 0.3, 0.8496, 0.3336], ["Si", "1a", 0.5184, 0.7317, 0.8471], ["Si", "1a", 0.5586, 0.3628, 0.8394], ["Si", "1a", 0.7839, 0.3459, 0.1596], ["O", "1a", 0.0371, 0.2193, 0.2026], ["O", "1a", 0.0796, 0.8428, 0.1909], ["O", "1a", 0.1589, 0.2596, 0.4969], ["O", "1a", 0.1447, 0.8226, 0.4918], ["O", "1a", 0.2215, 0.8202, 0.8274], ["O", "1a", 0.2882, 0.2595, 0.7954], ["O", "1a", 0.4164, 0.0351, 0.3245], ["O", "1a", 0.4682, 0.5408, 0.884], ["O", "1a", 0.5308, 0.332, 0.2812], ["O", "1a", 0.5522, 0.7304, 0.3078], ["O", "1a", 0.6702, 0.8125, -0.0049], ["O", "1a", 0.6871, 0.2685, 0.9924], ["O", "1a", 0.703, 0.748, 0.6965], ["O", "1a", 0.7903, 0.3575, 0.7044], ["O", "1a", 0.8968, 0.5199, 0.1403], ["O", "1a", 0.9309, 0.0567, 0.7088]], "relaxed_in": "r²SCAN", "starting_structure": "a calculated one from the Materials Project"}, "values": {"electron_mass_mₑ": 0.58, "electron_masses_by_direction_mₑ": {"at 13° from a": 0.55, "at 13° from [011]": 0.6, "at 14° from [1−11]": 0.61}, "electron_density_of_states_mass_mₑ": 0.57, "effective_density_of_conduction_states_at_300_K_per_cm3": 1.1e+19, "conduction_bottom_at": "Γ", "distance_to_the_next_conduction_band_eV": 1.32, "hole_mass_mₑ": 10, "hole_masses_by_direction_mₑ": {"at 9° from the normal to the ab plane": 3.8, "at 10° from a": 44, "at 2° from b": "over 50"}, "hole_density_of_states_mass_mₑ": 15, "effective_density_of_valence_states_at_300_K_per_cm3": 1.5e+21, "valence_top_at": "near k = (0.25, −0.36, 0.07)", "distance_to_the_next_valence_band_eV": 0.07}, "ground_state": {"method": "r²SCAN", "program": "dft", "energy_above_hull_meV_per_atom": 43, "magnetic_order": "none"}, "notes_on_the_results": {"notes": ["The valence band comes within 0.02 eV of its top at Γ too.", "Holes, whose edge lies at a point near k = (0.25, −0.36, 0.07): 3.83 mₑ at 9° from the normal to the ab plane, 43.6 at 10° from a and 520 at 2° from b, with a harmonic mean of 10.5. Their band comes within 0.02 eV of that edge at Γ, where the gap counts as direct. Their density-of-states mass, with all bands and valleys, is 15.3 mₑ. At the edge's own wavevector, the next band lies 0.26 eV lower. Among the states within 0.1 eV of the edge, that vertical distance falls to about 0.07 eV."]}, "run_times": {"this_property": ["r²SCAN single point with band energies, 5 runs (25 atoms, 24 k-points): from 24 s (bands at 82 k-points) to 44 s (bands at 303 k-points) on 16 vCPUs (AMD EPYC), summing to 2.8 min.", "r²SCAN single point with band energies (25 atoms, 24 k-points, bands at 1 k-point): 20 s on 4 vCPUs (AMD EPYC).", "BoltzTraP2, band interpolation and Boltzmann transport (25 atoms, 5 bands, 607 irreducible k-points): 9 s on 4 vCPUs (AMD EPYC).", "Together these used 47 vCPU-minutes."]}}